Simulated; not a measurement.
{"formula": "NiAl2TeO6", "space_group": "C2/c", "property": "altermagnetism and spin splitting", "method": {"name": "r²SCAN+U (U = 2.4 eV on Ni)", "program": "dft", "known_error": "Its classing of a given order agreed with a second analysis for all 137 antiferromagnets in our tests, so it is as sure as the calculated order and structure."}, "notes": ["These values belong to the calculated collinear order, which may well not be the real one, and another order would have others.", "The values leave out spin–orbit coupling.", "The remaining notes are on the crystal's structure and ground state.", "In our tests on oxides of divalent Mn or Ni, the gap in r²SCAN with a U was mostly too narrow, by up to 1.8 eV.", "r²SCAN+U can choose the wrong magnetic order, or give one to a crystal that really has none."], "caution": "The crystal's structure or ground state is in some doubt; see the notes after the results.", "values": {"is_altermagnet": false, "largest_spin_moment_within_a_sphere_μB": 1.7}, "structure": {"cell": {"a": 10.09, "b": 8.578, "c": 5.442, "beta": 104.08}, "sites": [["Ni", "4e", 0, 0.0906, 0.25], ["Al", "8f", 0.2089, 0.4047, 0.2636], ["Te", "4e", 0, 0.7178, 0.25], ["O", "8f", 0.105, 0.1083, 0.6447], ["O", "8f", 0.1196, 0.2391, 0.1136], ["O", "8f", 0.1641, 0.4447, 0.5443]], "relaxed_in": "r²SCAN+U (U = 2.4 eV on Ni)", "starting_structure": "a calculated one from the Alexandria database"}, "ground_state": {"method": "r²SCAN+U", "program": "dft", "energy_above_hull_meV_per_atom": 70, "magnetic_order": "antiferromagnetic", "kind_of_order_is_decided_in_this_method": false}, "notes_on_the_results": {"notes": ["In the calculated order, spins are parallel out to 5.44 Å, and opposed in all of the Ni–Ni pairs at 5.80 Å and in all at 6.62 Å. The real crystal's pattern can be another.", "It isn't an altermagnet, since a translation takes one spin's atoms to the other's, which makes the two spins' bands the same at every k-point. None of the orders that were searched is one.", "The remaining notes are on the crystal's structure and ground state.", "The magnetic order is undecided, since the lowest states are too close to rank with confidence."]}}